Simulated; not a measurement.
{"formula": "K2Se2", "space_group": "P-62m", "property": "spin–orbit splittings at the band edges", "method": {"name": "r²SCAN with spin–orbit coupling", "program": "dft", "known_error": "In our tests on 11 semiconductors with no atom heavier than tellurium, r²SCAN's split-off energies were typically 5% under the measured ones (in Carrier and Wei, arXiv:cond-mat/0403409), while its gaps are usually too narrow, and its spin splittings have had only one test against measurement (Sakano et al., arXiv:1205.3005)."}, "notes": ["The bands, and so the gap, were made self-consistent with spin–orbit coupling, with no atom moved."], "caution": "The crystal's structure or ground state is in some doubt; see the notes after the results.", "values": {"r²SCAN_gap_without_the_coupling_eV": 1.04, "r²SCAN_gap_with_the_coupling_eV": 0.92, "valence_top_at": "Γ", "conduction_bottom_at": "A", "valence_spin_splitting_meV": 0, "valence_spin_splitting_coefficient_α_eV_Å": "under 0.05", "conduction_spin_splitting_meV": 0, "conduction_spin_splitting_coefficient_α_eV_Å": "under 0.05"}, "structure": {"cell": {"a": 8.842, "c": 5.995}, "sites": [["K", "3f", 0.3146, 0, 0], ["K", "3g", 0.6489, 0, 0.5], ["Se", "2e", 0, 0, 0.2994], ["Se", "4h", "1/3", "2/3", 0.2019]], "relaxed_in": "r²SCAN+rVV10", "starting_structure": "a calculated one from the Materials Project"}, "ground_state": {"method": "r²SCAN+rVV10", "program": "dft", "energy_above_hull_meV_per_atom": 0, "magnetic_order": "none"}, "notes_on_the_results": {"notes": ["Without the coupling, neither edge is a threefold level that lies clear of the other bands, so no split-off energy is given.", "Spins at the valence edge: the band's two branches lie within 1 meV of each other. Near Γ they have no splitting that is linear in k, or one with a coefficient under 0.05 eV Å.", "Spins at the conduction edge: the band's two branches lie within 1 meV of each other. Near A they have no splitting that is linear in k, or one with a coefficient under 0.05 eV Å.", "The remaining notes are on the crystal's structure and ground state.", "At its size, the gap in r²SCAN+rVV10 is typically 20 to 40% too narrow, by our tests, and can be under half the real one."]}, "run_times": {"this_property": ["r²SCAN single point, 2 runs (12 atoms): 17 s (36 k-points) and 29 s (175 k-points) on 4 vCPUs (AMD EPYC).", "r²SCAN single point with band energies (12 atoms, 36 k-points, bands at 45 k-points): 12 s on 16 vCPUs (AMD EPYC).", "r²SCAN single point with band energies, 2 runs (12 atoms, 36 k-points): 18 s (bands at 6 k-points) and 22 s (bands at 12 k-points) on 4 vCPUs (AMD EPYC).", "r²SCAN+SOC single point with band energies (12 atoms, 36 k-points, with a search for the band edges over many further k-points): 53 s on 16 vCPUs (AMD EPYC).", "Together these used 23 vCPU-minutes."]}}